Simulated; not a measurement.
{"formula": "VWCo6", "space_group": "P-6m2", "property": "magnetic ordering temperature, exchange couplings and magnons", "method": {"name": "r²SCAN linear response, with a classical Monte Carlo", "program": "The DFT code and UppASD 6.0.2"}, "notes": ["The spins are turned slightly, with all the electrons free to relax, and the energy is mapped on E = −Σ J e·e over pairs of unit vectors, so a positive J favours parallel spins.", "The model leaves out anisotropy, which can hold a collinear order against a small gain.", "The Curie–Weiss temperature is much rougher than an ordering temperature, and can have the wrong sign where couplings compete.", "A coupling's neighbours are the number of such pairs that an atom of its first site has, on average.", "An element's sites are numbered as they come in the structure.", "The values leave out spin–orbit coupling.", "The remaining notes are on the crystal's structure and ground state.", "r²SCAN puts the magnetic metals Cr, Fe and Co too low in energy beside many of their compounds, so one that has been made can seem unstable, most of all where that element is among its competing phases.", "r²SCAN can give a metal moments that are too large, or that the real one lacks, and can choose the wrong order."], "values": {"curie_temperature_K": null, "mean_field_temperature_K": 475, "curie_weiss_temperature_K": -608, "model_keeps_the_order": false, "magnon_bandwidth_meV": null, "mean_spins_with_what_they_induce_μB": {"V": 0.94, "Co1": 0.59, "Co2": 0.69}, "chief_couplings": [{"pair": "Co1–Co1", "distance_Å": 2.44, "neighbours": 2, "spins": "parallel", "J_meV": -3.7}, {"pair": "Co1–Co2", "distance_Å": 2.47, "neighbours": 4, "spins": "parallel", "J_meV": 8.4}, {"pair": "Co1–Co2", "distance_Å": 3.48, "neighbours": 2, "spins": "parallel", "J_meV": 4.6}, {"pair": "Co2–Co2", "distance_Å": 2.47, "neighbours": 2, "spins": "parallel", "J_meV": -4.4}, {"pair": "Co2–Co2", "distance_Å": 2.55, "neighbours": 2, "spins": "parallel", "J_meV": 5.1}, {"pair": "Co2–Co2", "distance_Å": 4.04, "neighbours": 2, "spins": "parallel", "J_meV": 10.6}, {"pair": "V–Co2", "distance_Å": 2.5, "neighbours": 6, "spins": "opposed", "J_meV": -20.5}, {"pair": "V–Co2", "distance_Å": 4.32, "neighbours": 12, "spins": "opposed", "J_meV": -5.3}, {"pair": "V–Co1", "distance_Å": 2.51, "neighbours": 6, "spins": "opposed", "J_meV": -14.8}, {"pair": "V–V", "distance_Å": 4.04, "neighbours": 2, "spins": "parallel", "J_meV": -11.4}]}, "structure": {"cell": {"a": 5.027, "c": 4.042}, "sites": [["V", "1a", 0, 0, 0], ["W", "1d", "1/3", "2/3", 0.5], ["Co", "3j", 0.505, 0.495, 0], ["Co", "3k", 0.8308, 0.1692, 0.5]], "relaxed_in": "r²SCAN", "starting_structure": "a calculated one, made by putting other elements into a structure from the Materials Project or the Crystallography Open Database and relaxing it with the learned potential PET-OMat"}, "ground_state": {"method": "r²SCAN", "program": "dft", "energy_above_hull_meV_per_atom": 74, "magnetic_order": "ferrimagnetic"}, "notes_on_the_results": {"notes": ["In this calculation it is a metal. The moment on W (0.42 μB) counts as induced, and not as a spin. Induced moments are by Hirshfeld's partitioning.", "All of one atom's couplings add up to: V +309, Co1 +52.7, Co2 +67.6 meV. In such a sum each counts as positive where it favours this order. The model fades them out between 12 and 24 Å, and each sum is of the faded ones, though the chief couplings are given whole. In the model, parallel spins lie 108 meV per spin above this order, with the structure held.", "Cooled in UppASD, the model ends in a spiral or canted state, 0.17 meV per spin below this order. That gain is 0.3% of the cooled state's energy. In that state the Co1–Co2 pairs at 3.48 Å that are parallel in this order have a mean cosine of +0.73, and the V–Co2 pairs at 4.32 Å that are opposed in this order have a mean cosine of −0.88.", "In a classical Monte Carlo (UppASD) the cooled state orders at 317 K, against 475 K in mean field. Since that state isn't the collinear order that was calculated, only the mean-field figure, which is nearly the same for both, is given as a value. Moments this small change their size as they turn, which the model leaves out, so the temperatures may be wrong by a factor of two or more. In a ferrimagnet the Curie–Weiss temperature describes only the susceptibility far above the transition, and says little about the transition itself.", "The response is on a k-mesh of 1,200 points, with a smearing of 0.1 eV.", "A metal's distant couplings converge slowly. In our test on 142 metals of up to 16 atoms, by the force theorem, a k-mesh 1.5 times as fine, with the couplings faded out by 36 Å, changed the mean-field temperature by a median 1%. It changed those stiffnesses and magnon speeds that we would give as values by a median 3%, and one in ten by over 14%, and it reversed the order's stability against small turns in 9 of the metals."]}, "run_times": {"this_property": ["r²SCAN single point (8 atoms, 189 k-points, spin-polarised, light settings): 11 s on 4 vCPUs (AMD EPYC).", "r²SCAN single point with exchange couplings (8 atoms, 1,200 k-points, spin-polarised): 11 min on 8 vCPUs (AMD EPYC).", "UppASD, classical Heisenberg Monte Carlo temperature scan with the model's ground state (7 spins and 16,091 couplings per cell, supercells of some thousands of spins): 16 min on 4 vCPUs (AMD EPYC).", "Together these used 2.5 vCPU-hours."]}}